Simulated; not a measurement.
{"formula": "Cs2GeP4O13", "space_group": "P-1", "property": "band gap", "method": {"name": "HSE06, without phonons or spin–orbit coupling, but for the values that name the coupling", "program": "dft"}, "notes": ["Coordinates of k are in the reciprocal axes of the conventional cell."], "structure": {"cell": {"a": 4.984, "b": 7.875, "c": 16.021, "alpha": 84.84, "beta": 84.57, "gamma": 80.96}, "sites": [["Cs", "2i", 0.1699, 0.2461, 0.4877], ["Cs", "2i", 0.2268, 0.2026, 0.9699], ["Ge", "2i", 0.0528, 0.431, 0.2415], ["P", "2i", 0.1644, 0.9136, 0.6955], ["P", "2i", 0.1854, 0.811, 0.2142], ["P", "2i", 0.3866, 0.7246, 0.847], ["P", "2i", 0.4884, 0.5823, 0.3349], ["O", "2i", 0.0118, 0.1037, 0.7111], ["O", "2i", 0.0524, 0.2051, 0.29], ["O", "2i", 0.0568, 0.6574, 0.1936], ["O", "2i", 0.2034, 0.4841, 0.6714], ["O", "2i", 0.2248, 0.5831, 0.8271], ["O", "2i", 0.2383, 0.9324, 0.1419], ["O", "2i", 0.2941, 0.8029, 0.9272], ["O", "2i", 0.3101, 0.9221, 0.6114], ["O", "2i", 0.3082, 0.3495, 0.1558], ["O", "2i", 0.3326, 0.4426, 0.3099], ["O", "2i", 0.3586, 0.8715, 0.7695], ["O", "2i", 0.3886, 0.6485, 0.4173], ["O", "2i", 0.4525, 0.7368, 0.2599]], "relaxed_in": "r²SCAN", "starting_structure": "a calculated one from the Materials Project"}, "values": {"band_gap_eV": 6.53, "gap_type": "indirect, but nearly direct", "valence_top_at": "zone-boundary point k = (0, 0.5, 0)", "conduction_bottom_at": "Γ", "least_direct_gap_eV": 6.55, "least_direct_gap_at": "Γ", "band_gap_with_spin_orbit_eV": 6.53}, "ground_state": {"method": "r²SCAN", "program": "dft", "energy_above_hull_meV_per_atom": 0, "band_gap_eV": 5.35, "magnetic_order": "none"}, "notes_on_the_results": {"notes": ["Spin–orbit coupling doesn't change the gap in r²SCAN on this structure, and so is taken not to change HSE06's."], "on_the_method": {"known_error": "In our tests on 19 crystals other than halides to which it gave over 6 eV, HSE06 missed the measured gap, mostly an edge of absorption, by 0.65 eV on average, and was usually too narrow."}}, "run_times": {"this_property": ["HSE06 single point with band energies (40 atoms, 12 k-points, bands at 6 k-points): 27 s on 32 vCPUs (AMD EPYC).", "r²SCAN+SOC single point with band energies (40 atoms, 18 k-points, with a search for the band edges over many further k-points): 48 s on 16 vCPUs (AMD EPYC).", "Together these used 27 vCPU-minutes.", "Of these, the runs added for a study of the band edges with spin–orbit coupling (methods run: r²SCAN+SOC) used 13 vCPU-minutes.", "A calculation may also rest on runs that weren't added for it."]}}